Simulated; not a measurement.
{"formula": "Ca2Mn3O8", "space_group": "C2/m", "property": "lattice thermal conductivity", "of": {"temperature_K": 300}, "method": {"name": "the phonons' Boltzmann equation with three-phonon, four-phonon and isotope scattering but none by spins, and wave-like tunnelling between branches, on forces from r²SCAN+U", "program": "The DFT code, phono3py 4.13 and FourPhonon 1.3, with our own scripts for the force constants", "known_error": "In our test of r²SCAN near 300 K on 44 crystals that are bonded in three dimensions, it lay typically 13% above single crystals' measured values and 50% above polycrystals', and one in ten was off by a factor of 2. None of those was a metal or a magnet, or held hydrogen."}, "notes": ["The crystal is taken as perfectly ordered, and any mixing of its elements on one kind of site, as in a solid solution, would usually lower the conductivity, and greatly if their masses differ widely.", "The conductivity is a mean over directions, for the perfect lattice as it is at 0 K, whether or not that survives to this temperature.", "The force constants were fitted to the forces in 108 randomly displaced supercells, with Born charges found by perturbation theory with PBEsol+U, on the crystal as relaxed in that, with a U of 3.9 eV on Mn.", "The forces are those of the ferromagnetic state that was calculated, at 0 K. Heat that the spins carry is left out, and so is their scattering of phonons. That scattering would lower the lattice's part, above all where the spins are disordered. In our test at 300 K, MnF₂, MnO and MnTe, and NiO and Fe₂O₃ with a U, came out at 0.7 to 1.4 times their measured conductivities, but Cr₂O₃ at 3.4 times.", "The strongest bonds set the cubic forces' share, which says little of a loosely held atom.", "The carriers' medians are weighted by the heat that each mode carries, and that of the free path needn't be the product of the other two. These medians follow whichever modes still carry the heat, so more scattering can raise them.", "Branches are counted from the lowest at each wavevector.", "The phonons' mesh has 630 wavevectors, and a listed mode's share of the heat is that of all its equivalent wavevectors together. The modes nearest Γ also stand for the longer waves that the mesh misses, so their shares, and those of the lowest frequencies, depend on the mesh.", "Tunnelling between branches is in the conductivity, and is left out of the shares of the heat and of the medians.", "The grains' walls are taken to scatter every phonon. The values by axis within one grain have the bulk crystal's tunnelling.", "An element's sites are numbered in the order in which the structure lists them.", "The heat capacity and the diffusivity too are the vibrations' alone.", "Wavevectors q are in the reciprocal axes of the conventional cell.", "The remaining notes are on the crystal's structure and ground state.", "In our tests on oxides, the gap in r²SCAN with a U missed measured ones by 0.5 eV on average, and was about as often too wide as too narrow.", "r²SCAN+U can choose the wrong magnetic order, or give one to a crystal that really has none."], "caution": "The crystal's structure or ground state is in some doubt; see the notes after the results.", "structure": {"cell": {"a": 11.019, "b": 5.841, "c": 4.948, "beta": 109.65}, "sites": [["Ca", "4i", 0.2758, 0, 0.8347], ["Mn", "2a", 0, 0, 0], ["Mn", "4h", 0, 0.2588, 0.5], ["O", "4i", 0.0965, 0, 0.4023], ["O", "4i", 0.3973, 0, 0.5421], ["O", "8j", 0.1004, 0.2223, 0.8912]], "relaxed_in": "r²SCAN+U (U = 1.7 eV on Mn)", "starting_structure": "a measured one from the Crystallography Open Database"}, "values": {"conductivity_W_per_m_K": 17, "conductivity_by_axis_W_per_m_K": {"a": 13, "b": 19, "c": 21}, "principal_conductivities_W_per_m_K": [12, 19, 21], "isotopically_pure_conductivity_W_per_m_K": 18, "conductivity_in_100_nm_grains_W_per_m_K": 9.9, "conductivity_by_axis_within_one_100_nm_grain_W_per_m_K": {"a": 7.3, "b": 11, "c": 12}, "frequency_below_which_heat_is_carried_in_100_nm_grains_cm-1": {"50%": 119, "90%": 276}, "percent_of_heat_by_the_lowest_three_branches_in_100_nm_grains": 69, "lattice_thermal_diffusivity_mm2_per_s": 6.7, "isochoric_heat_capacity_MJ_per_m3_K": 2.61, "heat_carriers": {"median_free_path_nm": 65, "median_speed_km_per_s": 4.0, "median_lifetime_ps": 14, "percent_of_heat_capacity_that_carries_half_the_heat": 1.1}, "frequency_below_which_heat_is_carried_cm-1": {"50%": 91, "90%": 218}, "percent_of_heat_by_frequency_cm-1": {"0 to 50": 20, "50 to 100": 37, "100 to 150": 22, "150 to 200": 9, "200 to 250": 5, "250 to 300": 2, "over 300": 5}, "percent_of_heat_by_branch": {"1": 21, "2": 32, "3": 28, "4": 4, "5": 2, "6": 1, "7 to 39": 11}, "modes_that_carry_the_most_heat": [{"branch": 3, "at": "q = (1/5, 0, 0)", "equivalent_wavevectors": 2, "frequency_cm-1": 48, "speed_km_per_s": 7.3, "lifetime_ps": 65, "percent_of_heat": 2.6}, {"branch": 2, "at": "q = (1/5, 0, −1/9)", "equivalent_wavevectors": 2, "frequency_cm-1": 34, "speed_km_per_s": 4.2, "lifetime_ps": 150, "percent_of_heat": 2.5}, {"branch": 3, "at": "q = (0, 1/7, 0)", "equivalent_wavevectors": 2, "frequency_cm-1": 64, "speed_km_per_s": 7.6, "lifetime_ps": 39, "percent_of_heat": 2.4}, {"branch": 3, "at": "q = (0, 0, 1/9)", "equivalent_wavevectors": 2, "frequency_cm-1": 62, "speed_km_per_s": 7.6, "lifetime_ps": 43, "percent_of_heat": 2.3}, {"branch": 3, "at": "q = (0, 1/7, 1/9)", "equivalent_wavevectors": 4, "frequency_cm-1": 91, "speed_km_per_s": 7.7, "lifetime_ps": 22, "percent_of_heat": 2.1}, {"branch": 3, "at": "q = (1/5, 1/7, −1/9)", "equivalent_wavevectors": 4, "frequency_cm-1": 88, "speed_km_per_s": 7.4, "lifetime_ps": 24, "percent_of_heat": 2.1}, {"branch": 3, "at": "q = (1/5, 1/7, 0)", "equivalent_wavevectors": 4, "frequency_cm-1": 74, "speed_km_per_s": 7.2, "lifetime_ps": 24, "percent_of_heat": 2.1}, {"branch": 2, "at": "q = (0, 1/7, 0)", "equivalent_wavevectors": 2, "frequency_cm-1": 38, "speed_km_per_s": 4.6, "lifetime_ps": 82, "percent_of_heat": 1.9}], "heat_capacity_weighted_anharmonic_linewidth_percent_of_frequency": 0.77, "cubic_forces_at_classical_thermal_displacements_percent_of_harmonic": 13, "four_phonon_percent_of_heat_carrying_phonons_scattering": 3, "tunnelling_percent_of_conductivity": 2}, "ground_state": {"method": "r²SCAN+U", "program": "dft", "energy_above_hull_meV_per_atom": 0, "magnetic_order": "ferromagnetic", "kind_of_order_is_decided_in_this_method": false}, "notes_on_the_results": {"notes": ["The direction of the lowest principal value lies 3° from the normal to b and c.", "The conductivity would be 3% higher without four-phonon scattering, and unchanged in the relaxation-time approximation.", "Our own correction for the longest sound waves, which phono3py's mesh samples poorly, gives 14% of the conductivity.", "Tunnelling isn't calculated again for the mean values without four-phonon scattering, with one isotope of each element and in grains, but is held at 0.31 W/(m K).", "By the fitted force constants, the lowest optical mode at Γ is 199 cm⁻¹, moving the atoms mostly along b, with 61% of its kinetic energy on Ca, 27% on Mn (27% on Mn2) and 12% on O; and the lowest mode of the waves that double the cell, at the zone-boundary point q = (1, 0, 0), is 81 cm⁻¹, moving the atoms mostly along b, with 59% of its kinetic energy on Mn (43% on Mn2 and 16% on Mn1) and 39% on O (14% on O3 and 13% on O2).", "A separate calculation of its harmonic spectrum, by frozen waves, found no imaginary mode at its own wavevectors.", "The remaining notes are on the crystal's structure and ground state.", "The magnetic order is undecided, since the lowest states are too close to rank with confidence.", "The gap depends on the order: in r²SCAN+U and on the same k-points, another state, with opposed spins and no net moment, has a gap that is 0.08 eV wider."]}, "run_times": {"this_property": ["Drawing of randomly displaced supercells: 3 s on 4 vCPUs (AMD EPYC).", "r²SCAN+U single point, 104 runs (spin-polarised): from 10 s (39 atoms, 2×2×2 k-mesh) to 29 s (65 atoms, 2×2×2 k-mesh) on 16 vCPUs (AMD EPYC), summing to 32 min.", "r²SCAN+U single point, 8 runs (spin-polarised): from 22 s (52 atoms, 3 k-points) to 30 s (52 atoms, 4 k-points) on 4 vCPUs (AMD EPYC), summing to 3.5 min.", "PBEsol+U single point (13 atoms, 60 k-points, spin-polarised): 11 s on 4 vCPUs (AMD EPYC).", "PBEsol+U single point (13 atoms, 270 k-points, spin-polarised): 13 s on 16 vCPUs (AMD EPYC).", "PBEsol+U relaxation (13 atoms, 60 k-points, spin-polarised, 6 steps): 10 s on 16 vCPUs (AMD EPYC).", "PBEsol+U single point with band energies, 3 runs (13 atoms, 270 k-points, spin-polarised): from 11 s (bands at 30 k-points) to 15 s (bands at 60 k-points) on 16 vCPUs (AMD EPYC), summing to 38 s.", "PBEsol+U DFPT permittivity and Born charges with their ground state (13 atoms, 120 k-points, 480-point k-mesh for the field's response in a reduced basis, spin-polarised): 4.3 min on 16 vCPUs (AMD EPYC).", "phono3py and FourPhonon, phonon Boltzmann transport with three-phonon scattering and randomly sampled four-phonon processes, after a fit of force constants to given forces (13 atoms, 630 three-phonon q-points): 6.9 min on 16 vCPUs (AMD EPYC).", "Together these used 12 vCPU-hours."]}}